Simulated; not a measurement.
{"formula": "ScAl2CON", "space_group": "R-3m", "property": "band gap", "method": {"name": "HSE06, without phonons or spin–orbit coupling, but for the values that name the coupling", "program": "dft", "known_error": "In our tests on 150 semiconductors to which it gave 1 to 4 eV, HSE06 missed the measured gap by 0.3 eV on average, and was up to about 1 eV too narrow in ionic ones."}, "notes": ["Coordinates of k are in the reciprocal axes of the conventional cell."], "values": {"band_gap_eV": 1.09, "gap_type": "indirect", "valence_top_at": "Γ", "conduction_bottom_at": "zone-boundary point k = (0, 0.5, 1)", "least_direct_gap_eV": 1.91, "least_direct_gap_at": "Γ", "band_gap_with_spin_orbit_eV": 1.09}, "structure": {"cell": {"a": 3.226, "c": 44.404}, "sites": [["Sc", "3a", 0, 0, 0], ["Sc", "3b", 0, 0, 0.5], ["Al", "6c", 0, 0, 0.1172], ["Al", "6c", 0, 0, 0.2686], ["C", "6c", 0, 0, 0.1996], ["O", "6c", 0, 0, 0.3104], ["N", "6c", 0, 0, 0.0734]], "relaxed_in": "r²SCAN", "starting_structure": "a calculated one from the Materials Cloud three-dimensional crystals database, as copied in the data set Massive Atomic Diversity"}, "ground_state": {"method": "r²SCAN", "program": "dft", "energy_above_hull_meV_per_atom": 24, "band_gap_eV": 0.43, "magnetic_order": "none"}, "notes_on_the_results": {"notes": ["Spin–orbit coupling doesn't change the gap in r²SCAN on this structure, and so is taken not to change HSE06's."]}, "run_times": {"this_property": ["HSE06 single point with band energies (12 atoms, 169 k-points, bands at 3 k-points): 17 min on 16 vCPUs (AMD EPYC).", "r²SCAN+SOC single point with band energies (12 atoms, 169 k-points, with a search for the band edges): 22 s on 16 vCPUs (AMD EPYC).", "Together these used 4.6 vCPU-hours.", "Of these, the runs added for a study of the band edges with spin–orbit coupling used 5.9 vCPU-minutes."]}}